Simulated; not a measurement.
{"formula": "Na3CePa2Te6", "space_group": "C2/m", "property": "orbital make-up of the electronic states", "method": {"name": "r²SCAN+rVV10, with Löwdin's projections of the states", "program": "our DFT code", "known_error": "In our tests on 61 crystals, our DFT code and VASP agreed within 0.05 eV on a centre and 1 point on a share nine times in ten, but another choice of orbitals often changes a share by 10 to 60% of itself, and typically moves a centre by 0.1 eV, or by 0.3 for an early metal's d and 0.7 for a metal's p."}, "notes": ["Our DFT code projects the states on free atoms' orbitals, made orthogonal by Löwdin's method, and our own script averages over energy, so counts and shares are approximate.", "A shell's centre is the mean energy of the middle 80% of its filled states, over all its element's atoms, and its marks are the means around their 10% and 90% points. Its count includes its share of the bonds, so a formally empty shell has one too.", "Energies are from the Fermi level, and states are counted down to −12 eV, or −17 for Ce 5d, Pa 6d, Te 5s and Te 5p. A shell may have gaps between its marks, so its centre is a mean and needn't be a level. Weight in a distant band can pull a mark far out, and the centre too.", "In reality the 5f states of Pa are much changed by spin–orbit coupling and by correlation, which are left out, so their figures are only a rough guide.", "Densities of states are of both spins, and are converged to about 5%, except beside narrow peaks and in dips. Those at the Fermi level are averaged over about 0.1 eV, so beside a steep edge they take in its tail.", "The rest of the states lies in shells that aren't named, such as most elements' outer s, or in no orbital, as between the atoms. Most metals' empty p shells aren't projected on, so their neighbours' counts and shares take in part of that weight.", "The d shells of Ce and Pa are wide enough to take in part of the neighbours' states, so their weight in the filled states and at the Fermi level can be too high.", "These states are calculated without spin–orbit coupling, which would split Ce 4f and Te 5p.", "The remaining notes are on the crystal's structure and ground state.", "Few compounds of Pa have been made, so a missing competing phase is likelier than usual.", "r²SCAN leaves the 4f electron of trivalent Ce at the Fermi level, which can make an insulator a metal. A partly filled 4f shell has several states in r²SCAN, and a calculation can end in one that is up to 0.1 eV per atom above the lowest.", "A partly filled 5f shell has several states in r²SCAN, and a calculation can end in one that is up to 0.1 eV per atom above the lowest, with another gap and another ranking of the magnetic orders. In our tests, r²SCAN's volumes for metals with moments on uranium, plutonium or americium ran from 6% too small to 15% too large.", "The ground state's moments on protactinium are the spins alone, without the orbital moments that spin–orbit coupling brings. The real moments on protactinium, and their order, may be quite different, and in many such metals they vanish.", "DFT can miss strong correlation in the 5f bands of protactinium, so the real states at the Fermi level may be quite different.", "r²SCAN+rVV10 can give a metal moments that are too large, or that the real one lacks, and can choose the wrong order."], "caution": "The crystal's structure or ground state is in some doubt; see the notes after the results.", "values": {"filled_shells": {"Ce 5d": {"electrons_per_atom": 1.9, "centre_eV": null, "lower_mark_eV": null, "upper_mark_eV": -0.5}, "Ce 4f": {"electrons_per_atom": 1.2, "centre_eV": -0.68, "lower_mark_eV": -2.0, "upper_mark_eV": -0.3}, "Pa 6d": {"electrons_per_atom": 2.5, "centre_eV": null, "lower_mark_eV": null, "upper_mark_eV": -1.1}, "Pa 5f": {"electrons_per_atom": 1.9, "centre_eV": -0.76, "lower_mark_eV": -3.0, "upper_mark_eV": -0.1}, "Te 5s": {"electrons_per_atom": 1.7, "centre_eV": -11.64, "lower_mark_eV": -12.0, "upper_mark_eV": -10.9}, "Te 5p": {"electrons_per_atom": 4.6, "centre_eV": -3.26, "lower_mark_eV": -4.4, "upper_mark_eV": -2.3}}, "states_at_the_fermi_level_per_eV_per_atom": 0.6, "mean_states_per_eV_per_atom_in_ranges_from_the_fermi_level": {"−1.5 to 0 eV": 0.28, "−0.3 to 0 eV": 0.71, "0 to 0.3 eV": 0.71, "0 to 1.5 eV": 1.71}, "shares_at_the_fermi_level_percent": {"Pa 5f": 58, "Pa 6d": 14, "Ce 4f": 12, "Ce 5d": 7, "Te 5p": 5, "the rest": 3}, "states_at_the_fermi_level_per_eV_per_atom_of_its_element": {"Ce 5d": 0.52, "Ce 4f": 0.87, "Pa 6d": 0.51, "Pa 5f": 2.1, "Te 5s": 0.004, "Te 5p": 0.065}}, "structure": {"cell": {"a": 7.747, "b": 13.247, "c": 7.952, "beta": 108.49}, "sites": [["Na", "2a", 0, 0, 0], ["Na", "4g", 0, 0.335, 0], ["Ce", "2d", 0, 0.5, 0.5], ["Pa", "4h", 0, 0.1649, 0.5], ["Te", "4i", 0.2444, 0, 0.7468], ["Te", "8j", 0.2483, 0.1702, 0.2562]], "relaxed_in": "r²SCAN+rVV10", "starting_structure": "a calculated one from the Alexandria database"}, "ground_state": {"method": "r²SCAN+rVV10", "program": "our DFT code", "energy_above_hull_meV_per_atom": 32, "magnetic_order": "antiferromagnetic", "kind_of_order_is_decided_in_this_method": false}, "notes_on_the_results": {"notes": ["Part of Ce 5d lies far down, among the s bands, which pull its lower mark down to −9.3 eV, and can pull its centre too, which comes out at −3.43 eV, so neither is given as a value.", "Part of Pa 6d lies far down, among the s bands, which pull its lower mark down to −10.7 eV, and can pull its centre too, which comes out at −4.04 eV, so neither is given as a value.", "Within 1.5 eV of the Fermi level the density of states, per eV and atom and averaged over about 0.1 eV, is highest (4.21) at +1.40 eV. Unaveraged, it is under 0.002, as in a gap or a very light band, from about −1.87 to −0.67 eV.", "The remaining notes are on the crystal's structure and ground state.", "The magnetic order is undecided, since the lowest states are too close to rank with confidence.", "Spin–orbit coupling takes the ground state's density of states at the Fermi level from 0.60 to 0.83 per eV per atom. So large a change may come from a sharp peak, and is then unreliable."]}, "run_times": {"this_property": ["Our DFT code, r²SCAN+rVV10 single point with density of states (24 atoms, 108 k-points, 500-point k-mesh for the density of states, spin-polarised): 17 min on 16 vCPUs (Intel Xeon)."]}}